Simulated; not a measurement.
{"material": "ZnO with Li on 25% of the cation sites and Al on 25% of the cation sites, stress-free", "wanted": "its permittivity, stiffness and piezoelectric constants", "series": ["ZnO with 12 Li on cation sites and 12 X on cation sites, in a cell of 48 formula units, stress-free: the element X changes", "ZnO with n Li on cation sites and n Al on cation sites, in a cell of 48 formula units, stress-free: the number n changes"], "method": "Plane-wave PAW DFT in our DFT code, at 0 K, in a neutral periodic cell of 48 formula units, Zn24Li12Al12O48, with a smooth cutoff centred at 570 eV (510 in HSE06). Structures were searched with the learned potential PET-MAD, and relaxed on the forces of r²SCAN+rVV10. The cations are in one fixed quasi-random arrangement. The cell's a and c are relaxed, and it keeps its hexagonal shape. Values in r²SCAN, PBEsol, LDA and HSE06 are each relaxed again in that functional, on its own lattice. Gaps are between the last filled and the first empty level on four k-points that include Γ, after a search for lower electronic states. Optical permittivities and Born charges are by perturbation theory, on k-points that our DFT code refines. The ions' harmonic response, the stiffness and the Berry phases are by finite differences on a shifted 2×2×2 k-mesh, and in HSE06 on those four points.", "definitions": "Permittivities are relative and at fixed strain, stiffnesses are at fixed field, and piezoelectric constants are the proper ones. All are those of one domain, with no part from moving walls, hopping defects or a change of phase. Axis 3 is c, from a cation to the anion that it bonds along c, and the tensors are averaged about it. d33f = e33/C33 and e31f = e31 − e33·C13/C33 are a clamped film's, kt² = e33²/(e33² + ε₀·ε33·C33), and the sound speed is the longitudinal one at open circuit. The effective polar frequency is that at which one vibration with all the Born charges' strength would give the ions' part of the permittivity. The shifts are means along axis 3, for a field or a strain along it, and linearity is tested only there. Coordinations are Hoppe's effective ones.", "known_errors": ["Mean errors of r²SCAN+rVV10 against measurements at room temperature, with marks that were set beforehand: undoped wurtzites' stiffness, 5% on 15 values (mark 10%); undoped wurtzites' piezoelectric constants, 17% on 6 values (mark 20%); undoped wurtzites' static permittivity, 8% on 5 values (mark 15%); d33 in wurtzite alloys other than AlScN, 57% on 4 values (mark 30%), which misses; their gain in d33, 37% on 6 changes with doping (mark 50%); wurtzites' optical permittivity, 12% on 11 values (mark 10%) and 37% on 5 changes with doping (mark 50%), which misses.", "For ZnO and its alloys alone, the sizes were off by these amounts: static permittivity +12 to +18% (2 values); constants e +9 to +43% (3 values); constants d +71 to +122% (2 values); stiffness −19 to +14% (5 values); optical permittivity +13 to +20% (7 values).", "Most alloys' measured values are films' or resonators', and laboratories differ by up to about half, so that error may not all be the method's. Strained films, GaN's piezoelectric constants and hosts other than AlN, GaN and ZnO weren't checked against measurements.", "Against denser k-meshes, in three alloys, the semilocal permittivities, stiffnesses and e33 moved by 0.2% at most, and the shears' e by under 2%.", "In 8 polar cells VASP, along our DFT code's patterns of shifts, differed on average by 12.6% in the ions' part of ε33, 1.2% in e33 and 0.3% in C33.", "In 12 nitride alloys, the standard deviation between two or three quasi-random arrangements was 0 to 8% in e33, 1 to 12% in d33f and 0 to 5% in ε33."], "phases": {"wurtzite": {"static_permittivity_33": {"r²SCAN+rVV10": 8.71, "r²SCAN": 8.8, "PBEsol": 9.45, "LDA": 8.99, "HSE06": 8.69}, "static_permittivity_11": {"r²SCAN+rVV10": 8.26, "r²SCAN": 8.37, "PBEsol": 8.95, "LDA": 8.51, "HSE06": 8.23}, "optical_permittivity_33": {"r²SCAN+rVV10": 3.52, "r²SCAN": 3.48, "PBEsol": 3.9, "LDA": 3.84, "HSE06": 3.24}, "optical_permittivity_11": {"r²SCAN+rVV10": 3.45, "r²SCAN": 3.42, "PBEsol": 3.82, "LDA": 3.76, "HSE06": 3.19}, "e33_C_per_m2": {"r²SCAN+rVV10": 1.34, "r²SCAN": 1.27, "PBEsol": 1.29, "LDA": 1.38, "HSE06": 1.19}, "e31_C_per_m2": {"r²SCAN+rVV10": -0.54, "r²SCAN": -0.49, "PBEsol": -0.51, "LDA": -0.57, "HSE06": -0.43}, "e15_C_per_m2": {"r²SCAN+rVV10": -0.51, "r²SCAN": -0.47, "PBEsol": -0.48, "LDA": -0.53, "HSE06": -0.41}, "d33_pm_per_V": {"r²SCAN+rVV10": 12.9, "r²SCAN": 11.8, "PBEsol": 12.9, "LDA": 13.3, "HSE06": 10.8}, "d31_pm_per_V": {"r²SCAN+rVV10": -6.0, "r²SCAN": -5.5, "PBEsol": -6.0, "LDA": -6.2, "HSE06": -4.8}, "d15_pm_per_V": {"r²SCAN+rVV10": -11.9, "r²SCAN": -10.7, "PBEsol": -11.8, "LDA": -12.6, "HSE06": -8.8}, "d33f_pm_per_V": {"r²SCAN+rVV10": 7.47, "r²SCAN": 7.11, "PBEsol": 7.57, "LDA": 7.5, "HSE06": 6.8}, "e31f_C_per_m2": {"r²SCAN+rVV10": -1.15, "r²SCAN": -1.04, "PBEsol": -1.08, "LDA": -1.21, "HSE06": -0.93}, "thickness_coupling_kt2_percent": {"r²SCAN+rVV10": 11.5, "r²SCAN": 10.4, "PBEsol": 10.4, "LDA": 11.5, "HSE06": 9.5}, "C33_GPa": {"r²SCAN+rVV10": 180, "r²SCAN": 178, "PBEsol": 170, "LDA": 185, "HSE06": 175}, "C11_GPa": {"r²SCAN+rVV10": 176, "r²SCAN": 174, "PBEsol": 165, "LDA": 179, "HSE06": 173}, "C12_GPa": {"r²SCAN+rVV10": 89, "r²SCAN": 84, "PBEsol": 82, "LDA": 92, "HSE06": 79}, "C13_GPa": {"r²SCAN+rVV10": 81, "r²SCAN": 77, "PBEsol": 75, "LDA": 85, "HSE06": 73}, "C44_GPa": {"r²SCAN+rVV10": 43, "r²SCAN": 44, "PBEsol": 41, "LDA": 42, "HSE06": 47}, "sound_speed_along_c_km_per_s": {"r²SCAN+rVV10": 6.82, "r²SCAN": 6.78, "PBEsol": 6.62, "LDA": 6.81, "HSE06": 6.71}, "gap_eV": {"r²SCAN+rVV10": 1.65, "r²SCAN": 1.67, "PBEsol": 1.15, "LDA": 1.27, "HSE06": 2.77}, "lattice_constants_A": {"r²SCAN+rVV10": [3.157, 5.032], "r²SCAN": [3.168, 5.049], "PBEsol": [3.166, 5.051], "LDA": [3.123, 4.989], "HSE06": [3.179, 5.055]}, "what_explains_them_in_r²SCAN+rVV10": {"c_over_a": 1.594, "mean_u": 0.3804, "least_and_most_buckling_of_a_column_A": [0.5, 0.75], "volume_per_cation_site_A3": 21.71, "density_g_per_cm3": 4.372, "by_element": {"Zn": {"coordination": 3.8, "bond_A": 1.953, "bader_charge_e": 1.28, "born_charge_11_33_e": [1.98, 2.06], "shift_against_O_pm_per_MV_per_cm": 0.38, "shift_against_O_pm_per_percent_of_strain": 1.5}, "Li": {"coordination": 3.8, "bond_A": 1.94, "bader_charge_e": 0.89, "born_charge_11_33_e": [1.02, 1.04], "shift_against_O_pm_per_MV_per_cm": 0.27, "shift_against_O_pm_per_percent_of_strain": 1.0}, "Al": {"coordination": 3.8, "bond_A": 1.774, "bader_charge_e": 2.56, "born_charge_11_33_e": [2.62, 2.71], "shift_against_O_pm_per_MV_per_cm": 0.26, "shift_against_O_pm_per_percent_of_strain": 0.79}, "O": {"coordination": 3.6, "bond_A": 1.885, "bader_charge_e": -1.5, "born_charge_11_33_e": [-1.9, -1.97]}}, "largest_shear_stress_that_the_held_shape_leaves_GPa": 0.3, "effective_polar_frequency_11_33_per_cm": [412, 410], "ions'_part_of_the_permittivity_33": {"linear": 5.19, "between fields of ±1 MV/cm": 5.19}, "with_the_ions_clamped": {"e33_C_per_m2": -0.42, "C33_GPa": 323}, "ions'_part_of_e33_C_per_m2": {"linear": 1.77, "between strains of ±0.5%": 1.77}}}}, "changes": {"from": "ZnO, stress-free", "the wurtzite phase's static permittivity along c": {"r²SCAN+rVV10": -0.81, "r²SCAN": -0.85, "PBEsol": -1.41, "LDA": -1.12, "HSE06": -0.35, "methods_agree_on_the_sign": "yes"}, "the wurtzite phase's e33, in C/m²": {"r²SCAN+rVV10": 0.01, "r²SCAN": 0.01, "PBEsol": 0.04, "LDA": 0.06, "HSE06": 0.03, "methods_agree_on_the_sign": "too close to tell"}, "the wurtzite phase's d33 with its plane clamped, in pm/V": {"r²SCAN+rVV10": 1.52, "r²SCAN": 1.4, "PBEsol": 1.82, "LDA": 1.99, "HSE06": 1.5, "methods_agree_on_the_sign": "yes"}, "the wurtzite phase's thickness coupling kt², in %": {"r²SCAN+rVV10": 2.9, "r²SCAN": 2.6, "PBEsol": 3.5, "LDA": 4.0, "HSE06": 2.4, "methods_agree_on_the_sign": "yes"}, "the wurtzite phase's C33, in GPa": {"r²SCAN+rVV10": -43, "r²SCAN": -43, "PBEsol": -47, "LDA": -54, "HSE06": -44, "methods_agree_on_the_sign": "yes"}}, "r²SCAN+rVV10_structure_of_the_wurtzite_phase": {"cell_A": [[9.47, 0.0, 0.0], [0.0, 10.935, 0.0], [0.0, 0.0, 10.064]], "fractional_positions": {"Zn": "0.0080 0.9923 0.0008; 0.1753 0.2504 0.0020; 0.0122 0.9985 0.4917; 0.1743 0.2468 0.4923; 0.0163 0.1595 0.7426; 0.1812 0.4185 0.7529; 0.9968 0.6743 0.2453; 0.0073 0.4967 0.5075; 0.0100 0.6745 0.7577; 0.3050 0.1505 0.2353; 0.4838 0.4089 0.2427; 0.4840 0.2404 0.5144; 0.4925 0.9397 0.2459; 0.4831 0.9247 0.7586; 0.8394 0.2421 0.9985; 0.6603 0.0021 0.5020; 0.8376 0.2433 0.5003; 0.6602 0.1662 0.7535; 0.8357 0.4122 0.7537; 0.6605 0.4959 0.9921; 0.8366 0.9253 0.2452; 0.6615 0.4902 0.5140; 0.8357 0.7538 0.5042; 0.6624 0.6714 0.7574", "Li": "0.0094 0.1629 0.2470; 0.1703 0.4164 0.2496; 0.1657 0.9212 0.2472; 0.1764 0.9183 0.7452; 0.3303 0.9971 0.9861; 0.3268 0.0002 0.5025; 0.3362 0.1645 0.7495; 0.4954 0.4185 0.7568; 0.3330 0.4988 0.0030; 0.3356 0.6686 0.7494; 0.6673 0.9976 0.9962; 0.8270 0.7592 0.0012", "Al": "0.0066 0.5008 0.0055; 0.1756 0.7505 0.0000; 0.1651 0.7558 0.5047; 0.4982 0.2480 0.9943; 0.4968 0.7506 0.9991; 0.3321 0.6639 0.2436; 0.3336 0.4983 0.5049; 0.4991 0.7549 0.5007; 0.6654 0.1710 0.2461; 0.8334 0.4190 0.2498; 0.6642 0.6648 0.2505; 0.8366 0.9207 0.7566", "O": "0.0025 0.9987 0.1904; 0.1601 0.2609 0.1914; 0.0018 0.1668 0.4359; 0.1814 0.4315 0.4409; 0.9875 0.9898 0.6888; 0.1712 0.2564 0.6851; 0.0050 0.1655 0.9376; 0.1570 0.4286 0.9473; 0.9816 0.4987 0.1840; 0.1799 0.7368 0.1818; 0.0134 0.6723 0.4420; 0.1697 0.8979 0.4355; 0.9995 0.5056 0.6976; 0.1719 0.7435 0.6744; 0.0201 0.6594 0.9601; 0.1638 0.8942 0.9359; 0.3255 0.9882 0.1742; 0.5141 0.2454 0.1782; 0.3373 0.1619 0.4246; 0.4871 0.4279 0.4391; 0.3329 0.0041 0.6847; 0.5053 0.2587 0.6956; 0.3474 0.1726 0.9461; 0.4970 0.4054 0.9585; 0.3324 0.5136 0.1990; 0.5001 0.7293 0.1876; 0.3357 0.6705 0.4331; 0.5039 0.9003 0.4343; 0.3388 0.5091 0.6751; 0.5029 0.7493 0.6716; 0.3370 0.6779 0.9565; 0.5076 0.8994 0.9492; 0.6676 0.0184 0.1944; 0.8113 0.2661 0.1988; 0.6622 0.1714 0.4233; 0.8344 0.4241 0.4266; 0.6790 0.9922 0.6959; 0.8356 0.2469 0.6918; 0.6586 0.1751 0.9499; 0.8479 0.4274 0.9540; 0.6780 0.5071 0.2062; 0.8136 0.7441 0.2000; 0.6475 0.6705 0.4295; 0.8289 0.9164 0.4403; 0.6716 0.5045 0.7003; 0.8345 0.7620 0.6995; 0.6504 0.6692 0.9539; 0.8335 0.9166 0.9286"}}, "run_times": ["one phase's search with PET-MAD, and its r²SCAN+rVV10 relaxations in our DFT code, 2 runs (96 atoms): 79 to 142 s each on 8 vCPUs (AMD EPYC).", "r²SCAN+rVV10 relaxations and responses to fields and strains, for 1 phase, in our DFT code (96 atoms): 2,952 s on 16 vCPUs (AMD EPYC).", "the phases relaxed again in r²SCAN, in our DFT code, with steps from PET-MAD (96 atoms): 27 s on 8 vCPUs (AMD EPYC).", "r²SCAN relaxations and responses to fields and strains, for 1 phase, in our DFT code (96 atoms): 1,464 s on 16 vCPUs (AMD EPYC).", "the phases relaxed again in PBEsol, in our DFT code, with steps from PET-MAD (96 atoms): 31 s on 8 vCPUs (AMD EPYC).", "PBEsol relaxations and responses to fields and strains, for 1 phase, in our DFT code (96 atoms): 2,929 s on 16 vCPUs (Intel Xeon).", "the phases relaxed again in LDA, in our DFT code, with steps from PET-MAD (96 atoms): 65 s on 8 vCPUs (Intel Xeon).", "LDA relaxations and responses to fields and strains, for 1 phase, in our DFT code (96 atoms): 1,422 s on 16 vCPUs (Intel Xeon).", "HSE06 relaxations and responses to fields and strains, for 1 phase, in our DFT code (96 atoms): 9,951 s on 16 vCPUs (Intel Xeon)."]}